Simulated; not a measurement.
{"reaction": "WOCl4(PMe3) → WOCl4 + PMe3", "what": "Loss of PMe3 from tetrachlorooxo(trimethylphosphine)tungsten as a neutral molecule, in the gas", "ligands": {"PMe3": "trimethylphosphine"}, "about": "Each species is calculated as one uncharged molecule in vacuum, in its lowest form found, whatever its form in a real solid, liquid or vapour. Molecules are chosen to fill series, and some have never been made.", "series": ["Loss of L from WOCl4L as a neutral molecule, in the gas"], "method": {"program": "The DFT code, in Gaussian basis sets, with all electrons and scalar relativity (X2C).", "structures": "Shapes, conformers and spins were searched with the learned potential OrbMol-v2. The lowest few of each spin were then relaxed in PBE0-D3(BJ), which also gave the harmonic vibrations. That used x2c-TZVPPall on C and H, and the energies' basis on other atoms.", "energies": "Single points on those structures, each with a search for lower electronic states, in x2c-TZVPPall (quadruple zeta from K on) with added diffuse functions, and with no counterpoise correction. Open shells are unrestricted, and so is a singlet where that lowers it. Each species has the spin that is lowest in ωB97M-V, which is the main method. ωB97M(2) is a double hybrid.", "CCSD(T)": "On restricted Hartree–Fock orbitals, in x2c-TZVPPall, plus MP2's change on going to x2c-QZVPPall with added diffuse functions. Hf to Hg instead have cc-pwCVTZ-PP and cc-pwCVQZ-PP, with core potentials. The valence is correlated, with any shells just under it, and the rest is frozen. It isn't extrapolated to a complete basis.", "thermal_terms": "An ideal gas at 1 bar, of rigid rotors with PBE0-D3(BJ)'s unscaled harmonic vibrations. The entropy of modes under about 100 cm⁻¹ is damped by Grimme's formula. Only one conformer counts, so entropies and free energies of floppy molecules are rough. All the methods share these terms, and the spin–orbit shift.", "charges_and_bond_orders": "Intrinsic charges and spin populations come from the DFT code's own form of intrinsic atomic orbitals, and bond orders are Wiberg–Mayer indices in similar orbitals.", "spin_orbit_coupling": "Its shift is that of self-consistent two-component PBE0, in a triple-zeta basis with spin–orbit core potentials on heavy atoms. A light degenerate radical has its first-order lowering instead, and a free F, Cl or Br atom has its hydride's shift plus that lowering (an atom's from the DFT code's built-in PBE atom)."}, "check_against_measurements": "On 25 measured binding enthalpies of neutral ligands (mostly CO on transition metals, and amines and ethers on group 13), ωB97M-V is off by a mean of 13 kJ/mol (12%), and misses the marks that were set beforehand. Its changes between like molecules are 52% off, and 23 of the 27 clear ones have the right sign. The other methods' mean errors are PBE0-D3(BJ) 14% (a miss), r²SCAN-D4 17% (a miss), ωB97M(2) 27% (a miss), CCSD(T) 9.9% on 18. CCSD(T)'s leaves out 2 cases with a free Cu atom or opposed spins, withheld by a rule made after this check showed that such values can be far off.", "check_of_the_search": "Of 139 random reactions that were searched again, with 2.5 times the effort and other random starts, 0 of 263 species and 2 of 32 saddles came out over 4 kJ/mol lower. The largest fall in a barrier was 41 kJ/mol (13%). The reaction enthalpies moved by a mean of 0.1 kJ/mol (0.04%). That leaves out 1 whose repeat hadn't ended.", "products_less_reactants": {"enthalpy_at_298_K_kJ_per_mol": {"ωB97M-V": 99.3, "PBE0-D3(BJ)": 107.0, "r²SCAN-D4": 96.8, "ωB97M(2)": 108.8, "CCSD(T)": 105.2}, "agreement": "The 5 values agree on its sign. They span 12 kJ/mol, or 12% of ωB97M-V's.", "its_parts_kJ_per_mol": {"ωB97M-V electronic energy": 107.3, "spin–orbit shift": -0.4, "PBE0-D3(BJ) zero-point energy": -6.5, "heating to 298 K": -1.1}, "PBE0-D3(BJ)_entropy_at_298_K_J_per_mol_K": 162, "ωB97M-V_Gibbs_energy_at_1_bar_kJ_per_mol": {"298 K": 51, "500 K": 17, "700 K": -17}, "D3(BJ)_dispersion's_part_of_PBE0's_value_kJ_per_mol": 33.4}, "the_broken_bond_in_PBE0-D3(BJ)": {"ligand": "PMe3", "distances_Å": {"W–P": 2.594}, "bond_order": 0.54, "relaxed_force_constant_N_per_m": 139, "ligand's_intrinsic_charge_e": 0.44, "ligand's_Bader_charge_e": 0.35, "electronic_energy_to_part_the_unrelaxed_fragments_kJ_per_mol": 238, "their_relaxation_afterwards_kJ_per_mol": {"the rest": -106, "the ligand": -17}}, "ceilings_on_the_rate": {"method": "A rough ceiling, as no path was searched: the equilibrium constant, times the rate at which the two products would rejoin if every collision of hard spheres 5 Å across did so, and at most kT/h. A barrier to rejoining, a change of spin or the need to line up makes the real rate lower, perhaps by powers of ten. It's the forward rate alone, in the high-pressure limit, so a small molecule at a reactor's pressure can be far slower, and a surface far faster. The rates aren't checked against measurements, and an error of 10 kJ/mol changes one 8-fold at 300 °C. The methods share their entropies, whose error can be tenfold too, and isn't in the spread.", "200 °C": {"log10_of_the_rate_per_s": {"ωB97M-V": 7.3, "PBE0-D3(BJ)": 6.5, "r²SCAN-D4": 7.6, "ωB97M(2)": 6.3, "CCSD(T)": 6.7}, "spread_across_methods_in_powers_of_ten": 1.3, "in_ωB97M-V": {"set_by": "the products' parting", "ΔH_kJ_per_mol": 97, "log10_of_the_prefactor_of_exp(−ΔH/RT)_per_s": 18.0}}, "300 °C": {"log10_of_the_rate_per_s": {"ωB97M-V": 9.2, "PBE0-D3(BJ)": 8.6, "r²SCAN-D4": 9.5, "ωB97M(2)": 8.4, "CCSD(T)": 8.7}, "spread_across_methods_in_powers_of_ten": 1.1, "in_ωB97M-V": {"set_by": "the products' parting", "ΔH_kJ_per_mol": 95, "log10_of_the_prefactor_of_exp(−ΔH/RT)_per_s": 17.9}}, "400 °C": {"log10_of_the_rate_per_s": {"ωB97M-V": 10.6, "PBE0-D3(BJ)": 10.0, "r²SCAN-D4": 10.8, "ωB97M(2)": 9.8, "CCSD(T)": 10.1}, "spread_across_methods_in_powers_of_ten": 0.9, "in_ωB97M-V": {"set_by": "the products' parting", "ΔH_kJ_per_mol": 94, "log10_of_the_prefactor_of_exp(−ΔH/RT)_per_s": 17.8}}}, "species": [{"species": "WOCl4(PMe3)", "name": "tetrachlorooxo(trimethylphosphine)tungsten", "formula": "C3H9Cl4OPW", "spin": "singlet", "starts_relaxed": {"by the learned potential": 40, "by DFT, until clearly higher": 2}, "in_PBE0-D3(BJ)": {"bonds_to_the_centre": [{"ligand": "O", "count": 1, "distances_Å": {"W–O": 1.688}, "bond_order": 1.9, "relaxed_force_constant_N_per_m": 900, "ligand's_intrinsic_charge_e": -0.46}, {"ligand": "Cl", "count": 2, "distances_Å": {"W–Cl": 2.31}, "bond_order": 0.84, "relaxed_force_constant_N_per_m": 193, "ligand's_intrinsic_charge_e": -0.31}, {"ligand": "Cl", "count": 1, "distances_Å": {"W–Cl": 2.455}, "bond_order": 0.55, "relaxed_force_constant_N_per_m": 126, "ligand's_intrinsic_charge_e": -0.53}, {"ligand": "Cl", "count": 1, "distances_Å": {"W–Cl": 2.271}, "bond_order": 0.88, "relaxed_force_constant_N_per_m": 255, "ligand's_intrinsic_charge_e": -0.28}, {"ligand": "PMe3", "count": 1, "distances_Å": {"W–P": 2.594}, "bond_order": 0.54, "relaxed_force_constant_N_per_m": 139, "ligand's_intrinsic_charge_e": 0.44}], "angles_degrees": {"Cl–W–Cl": [85, 86, 91, 97, 164], "Cl–W–O": [92, 93, 104, 165], "Cl–W–P": [77, 82, 83, 168], "O–W–P": [88]}, "centre's_charge_e": {"intrinsic": 1.43, "Bader": 2.6}, "dipole_moment_D": 6.39, "highest_filled_level_eV": -7.85, "orbital_gap_eV": 3.71, "zero_point_energy_kJ_per_mol": 325.1, "entropy_at_298_K_J_per_mol_K": 536, "strongest_harmonic_infrared_bands_[cm⁻¹,km/mol]": [[285, 45], [359, 145], [390, 89], [977, 132], [1030, 149]], "atoms_Å": "W 0.000 0.000 0.000; O 0.239 -1.096 -1.262; Cl -1.589 -1.342 1.005; Cl 1.944 1.141 -0.494; Cl 0.062 1.216 2.132; Cl -1.450 1.514 -0.874; C 0.883 -2.074 2.981; P 1.599 -1.442 1.448; C 3.111 -0.603 1.975; C 2.144 -2.903 0.527; H 0.084 -2.777 2.753; H 0.469 -1.238 3.543; H 1.658 -2.571 3.565; H 2.836 0.324 2.479; H 3.724 -0.365 1.109; H 3.667 -1.248 2.657; H 1.268 -3.485 0.240; H 2.651 -2.581 -0.382; H 2.815 -3.517 1.128"}}, {"species": "WOCl4", "name": "tetrachlorooxotungsten", "formula": "Cl4OW", "spin": "singlet", "starts_relaxed": {"by the learned potential": 16, "by DFT, until clearly higher": 3}, "in_PBE0-D3(BJ)": {"bonds_to_the_centre": [{"ligand": "O", "count": 1, "distances_Å": {"W–O": 1.662}, "bond_order": 1.98, "relaxed_force_constant_N_per_m": 1019, "ligand's_intrinsic_charge_e": -0.4}, {"ligand": "Cl", "count": 4, "distances_Å": {"W–Cl": 2.281}, "bond_order": 0.89, "relaxed_force_constant_N_per_m": 235, "ligand's_intrinsic_charge_e": -0.28}], "angles_degrees": {"Cl–W–Cl": [87, 152], "Cl–W–O": [104]}, "centre's_charge_e": {"intrinsic": 1.54, "Bader": 2.67}, "dipole_moment_D": 0.58, "highest_filled_level_eV": -8.94, "orbital_gap_eV": 4.01, "zero_point_energy_kJ_per_mol": 23.2, "entropy_at_298_K_J_per_mol_K": 383, "strongest_harmonic_infrared_bands_[cm⁻¹,km/mol]": [[154, 31], [264, 3], [391, 299], [411, 6], [1092, 89]], "atoms_Å": "W 0.000 0.000 0.000; O -0.677 -0.722 1.335; Cl -1.793 0.533 -1.306; Cl 0.365 -1.734 -1.436; Cl 2.242 -0.050 0.422; Cl 0.086 2.213 0.551"}}, {"species": "PMe3", "name": "trimethylphosphine", "formula": "C3H9P", "smiles": "CP(C)C", "spin": "singlet"}], "run_times": ["search over shapes, conformers and spins, with the learned potential OrbMol-v2, 3 runs (6 to 19 atoms): 17 to 214 s each on 4 vCPUs (AMD EPYC).", "PBE0-D3(BJ) relaxations and vibrations, in the DFT code (19 atoms): 627 s on 16 vCPUs (AMD EPYC).", "single points in four functionals, with PBE0's charges and bond orders, in the DFT code (19 atoms): 162 s on 16 vCPUs (AMD EPYC).", "PBE0-D3(BJ) relaxations and vibrations, in the DFT code, 2 runs (6 to 13 atoms): 23 to 598 s each on 4 vCPUs (AMD EPYC).", "single points in four functionals, with PBE0's charges and bond orders, in the DFT code, 2 runs (6 to 13 atoms): 56 to 90 s each on 4 vCPUs (AMD EPYC).", "PBE0 single points without and with spin–orbit coupling, in the DFT code (19 atoms): 64 s on 8 vCPUs (AMD EPYC).", "CCSD(T) in a triple-zeta basis, and MP2 in a quadruple-zeta one, in the DFT code (19 atoms): 38 s on one H200.", "PBE0 single points without and with spin–orbit coupling, in the DFT code, 2 runs (6 to 13 atoms): 5 to 12 s each on 4 vCPUs (AMD EPYC).", "CCSD(T) in a triple-zeta basis, and MP2 in a quadruple-zeta one, in the DFT code, 2 runs (6 to 13 atoms): 18 to 43 s each on 16 vCPUs (AMD EPYC).", "PBE0-D3(BJ) single points of the two unrelaxed fragments, in the DFT code (6 atoms): 18 s on 8 vCPUs (AMD EPYC)."]}